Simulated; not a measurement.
{"formula": "Pd8Se2S", "space_group": "C2/m", "property": "orbital make-up of the electronic states", "method": {"name": "r²SCAN, with Löwdin's projections of the states", "program": "our DFT code", "known_error": "In our tests on 61 crystals, our DFT code and VASP agreed within 0.05 eV on a centre and 1 point on a share nine times in ten, but another choice of orbitals often changes a share by 10 to 60% of itself, and typically moves a centre by 0.1 eV, or by 0.3 for an early metal's d and 0.7 for a metal's p."}, "notes": ["Our DFT code projects the states on free atoms' orbitals, made orthogonal by Löwdin's method, and our own script averages over energy, so counts and shares are approximate.", "A shell's centre is the mean energy of the middle 80% of its filled states, over all its element's atoms, and its marks are the means around their 10% and 90% points. Its count includes its share of the bonds, so a formally empty shell has one too.", "Energies are from the Fermi level, and states are counted down to −12 eV, or −17 for Se 4p and S 3p. A shell may have gaps between its marks, so its centre is a mean and needn't be a level. Weight in a distant band can pull a mark far out, and the centre too.", "Densities of states are of both spins, and are converged to about 5%, except beside narrow peaks and in dips. Those at the Fermi level are averaged over about 0.1 eV, so beside a steep edge they take in its tail.", "The rest of the states lies in shells that aren't named, such as most elements' outer s, or in no orbital, as between the atoms. Most metals' empty p shells aren't projected on, so their neighbours' counts and shares take in part of that weight.", "These states are calculated without spin–orbit coupling, which would split Se 4p."], "values": {"filled_shells": {"Pd 4d": {"electrons_per_atom": 9.3, "centre_eV": -2.74, "lower_mark_eV": -5.0, "upper_mark_eV": -1.0}, "Se 4p": {"electrons_per_atom": 4.2, "centre_eV": -5.54, "lower_mark_eV": -7.0, "upper_mark_eV": -1.2}, "S 3p": {"electrons_per_atom": 4.3, "centre_eV": -5.83, "lower_mark_eV": -7.3, "upper_mark_eV": -1.3}}, "states_at_the_fermi_level_per_eV_per_atom": 0.5, "mean_states_per_eV_per_atom_in_ranges_from_the_fermi_level": {"−1.5 to 0 eV": 1.05, "−0.3 to 0 eV": 0.54, "0 to 0.3 eV": 0.52, "0 to 1.5 eV": 0.4}, "shares_at_the_fermi_level_percent": {"Pd 4d": 62, "Se 4p": 17, "S 3p": 10, "the rest": 11}, "states_at_the_fermi_level_per_eV_per_atom_of_its_element": {"Pd 4d": 0.43, "Se 4p": 0.46, "S 3p": 0.57}}, "structure": {"cell": {"a": 14.191, "b": 4.177, "c": 6.378, "beta": 113.49}, "sites": [["Pd", "4i", 0.0824, 0, 0.4278], ["Pd", "4i", 0.1749, 0, 0.974], ["Pd", "4i", 0.3035, 0, 0.6925], ["Pd", "4i", 0.4641, 0, 0.1692], ["Se", "4i", 0.3321, 0, 0.335], ["S", "2a", 0, 0, 0]], "relaxed_in": "r²SCAN", "starting_structure": "a calculated one from the Alexandria database"}, "ground_state": {"method": "r²SCAN", "program": "our DFT code", "energy_above_hull_meV_per_atom": 114, "magnetic_order": "none"}, "notes_on_the_results": {"notes": ["Within 1.5 eV of the Fermi level the density of states, per eV and atom and averaged over about 0.1 eV, is highest (1.83) at −1.15 eV. Within 1.5 eV of the Fermi level it is lowest (0.10) at +1.10 eV."]}, "run_times": {"this_property": ["Our DFT code, r²SCAN single point with density of states (11 atoms, 486 k-points, 3,179-point k-mesh for the density of states): 1.9 min on 16 vCPUs (Intel Xeon)."]}}